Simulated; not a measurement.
{"formula": "Cs2KYbF6", "space_group": "Fm-3m", "property": "refractive index and optical absorption", "method": {"name": "r²SCAN by independent particles, moved to HSE06's gap, without excitons, local fields, phonons or spin–orbit coupling", "program": "dft", "known_error": "We have no test on compounds of ytterbium, and in our tests on 54 other crystals with direct gaps over 1.2 eV, it missed the refractive index measured below the gap by 3% on average."}, "notes": ["Spin–orbit coupling, which is left out, splits a partly filled f shell, and may change the gap and this spectrum markedly.", "The onsets share the error of HSE06's gap. We have no test on such magnets, and in our tests on 44 magnetic insulators of 3d metals HSE06 missed the measured gap by 0.7 eV on average.", "The remaining notes are on the crystal's structure and ground state.", "r²SCAN binds trivalent Yb too weakly, by about 0.6 eV for each Yb atom beyond its usual error, and divalent YbCl₂ by 0.4, in our tests against measurement. It also puts Yb's filled 4f levels too high, which narrows the gap of a compound of divalent Yb or closes it.", "Beside the open 4f shell of trivalent Ce, Eu or Yb, the gap in r²SCAN usually opens at the 4f levels, and was 4 to 8 times too narrow in our tests on five oxides.", "With spin–orbit coupling a gap in r²SCAN is usually too narrow, so it needn't be nearer the real one than the gap without.", "r²SCAN can choose the wrong magnetic order, or give one to a crystal that really has none."], "caution": "Some of these results are doubtful; see the notes after them.", "structure": {"cell": {"a": 9.378}, "sites": [["Cs", "8c", 0.25, 0.25, 0.25], ["K", "4a", 0, 0, 0], ["Yb", "4b", 0.5, 0.5, 0.5], ["F", "24e", 0.2722, 0, 0]], "relaxed_in": "r²SCAN", "starting_structure": "a guess, made by putting other elements into another crystal's structure, and relaxing or resizing it with learned potentials"}, "values": {"refractive_index_at_long_wavelengths": 1.4, "electronic_permittivity": 1.96, "refractive_index_at_589_nm": 1.4, "abbe_number": 160, "onset_of_direct_absorption_at_1_per_μm_eV": 9.09, "onset_above_band_gap_eV": 2.3, "onset_of_direct_absorption_at_10_per_μm_eV": 10.33, "direct_absorption_at_589_nm_per_μm": 0, "efficiency_of_an_ideal_solar_cell_0.5_μm_thick_by_direct_absorption_percent": 0.0}, "ground_state": {"method": "r²SCAN", "program": "dft", "energy_above_hull_meV_per_atom": 0, "magnetic_order": "ferromagnetic", "kind_of_order_is_decided_in_this_method": false}, "notes_on_the_results": {"notes": ["The shift to HSE06's gap, of 5.58 eV, is probably set by d or f levels. It would then be false for the other transitions, and this spectrum far from the real one.", "Every transition is moved up by 5.58 eV, which makes the least direct gap 6.81 eV, as in HSE06. That is also its band gap, to within 0.02 eV.", "The transition across r²SCAN's least direct gap, at L, is forbidden or nearly so: its Kane energy 2|p|²/m is under 0.01 eV. No transition at that point up to 3.0 eV higher has a mean Kane energy of 1 eV.", "Direct absorption that is under 1 per μm, but can still matter in a thick piece, begins at the least direct gap of 6.81 eV.", "Some polarisation reaches 1 per μm at 9.09 eV, but from 9.31 to 9.95 eV none does, and only at 10.01 eV do they all. In between, the strongest absorption falls back to 0.06 per μm, at 9.35 eV.", "Up to 14 eV, the mean ε₂, smoothed by 0.1 eV, has a peak of 0.27 at 10.5 eV.", "The shift exceeds the gap that it corrects, so the strength of the absorption near the edge is uncertain. Where that absorption is strong, the index is uncertain too, even at long wavelengths. In a magnet one shift for all transitions is crude, and those within an ion's own shell, which colour many such crystals, are missing. Its magnetic order, with its orbitals, has less symmetry than the given structure, and so adds to any difference between polarisations. Domains, or warmth, would average that part out. r²SCAN misplaces the f levels of Yb, so the transitions from or to them are unreliable.", "A weaker band lies below the main absorption, and the onset at 1 per μm may be either's.", "The remaining notes are on the crystal's structure and ground state.", "The magnetic order is undecided, since the lowest states are too close to rank with confidence.", "A distortion to a lower symmetry shifts atoms by up to 0.02 Å, which is averaged out in the structure that is given."]}, "run_times": {"this_property": ["HSE06 single point with band energies (10 atoms, 50 k-points, bands at 4 k-points, spin-polarised): 2.9 min on 16 vCPUs (Intel Xeon).", "r²SCAN single point with independent-particle optics, 2 runs (10 atoms, 6×6×6 k-mesh, spin-polarised): 82 s (1 k-point for the optics, 20 empty bands) and 12 min (45 empty bands, k·p interpolation between the k-points) on 4 vCPUs (Intel Xeon).", "Together these used 1.7 vCPU-hours."]}}